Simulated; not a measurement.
{"formula": "Mg2Ni3In2", "space_group": "R-3m", "property": "optical response and colour of a metal", "method": {"name": "r²SCAN", "program": "dft", "known_error": "In our tests on 21 metals, its reflectance near 633 nm missed the measured one by 4 percentage points in the median, but by 19 to 28 in copper, TiN and AuAl₂, and in an earlier test by 38 in VN."}, "notes": ["The spectrum is that of independent particles, without local fields or spin–orbit coupling. The free electrons' damping isn't calculated, but taken as 0.1 eV. The transitions between bands are smeared by 0.1 eV, and their lifetimes, which would smooth peaks and dips, are left out.", "A reflectance is a flat surface's at normal incidence, and the colour is that of its mirror reflection in daylight. They and ε are means over polarisations. The film is free-standing and has that mean ε, and the sunlight is AM1.5G. The sphere is far smaller than the wavelength, and a value for a range is a mean over photon energy. The dip is the lowest clear local minimum from 390 to 750 nm, and its place is only rough.", "The lowest plasmon is taken as the first energy at which ε₁ rises through zero with an ε₂ under 2, or under 5 if that zero is sharp. The strongest peak of energy loss can lie far higher. Over 8 eV ε₁ often grazes zero, so the plasmon can be many eV wide, and another zero could have counted. Its energy hasn't been tested against measurement."], "caution": "The crystal's structure or ground state is in some doubt; see the notes after the results.", "structure": {"cell": {"a": 4.327, "c": 20.773}, "sites": [["Mg", "6c", 0, 0, 0.3769], ["Ni", "3a", 0, 0, 0], ["Ni", "6c", 0, 0, 0.2539], ["In", "6c", 0, 0, 0.126]], "relaxed_in": "r²SCAN", "starting_structure": "a calculated one from the Alexandria database"}, "values": {"unscreened_plasma_energy_of_free_electrons_eV": 4.84, "least_unscreened_plasma_energy_over_polarisations_eV": 4.16, "polarisation_of_plasmon_and_onset": "across c", "lowest_plasmon_eV": 13.01, "interband_onset_eV": null, "reflectance_percent": {"450 nm": 38, "550 nm": 45, "633 nm": 60, "650 nm": 62}, "permittivity_at_633_nm": {"ε1": -7.1, "ε2": 12}, "dip_in_reflectance": {"wavelength_nm": 460, "reflectance_percent": 38}, "interband_ε2": {"0.5 eV": 38, "0.75 eV": 57, "1 eV": 38, "1.25 eV": 24, "1.5 eV": 19, "2 eV": 11, "3 eV": 15, "5 eV": 6.7}, "plasmonic_quality_−ε1/ε2_at_633_nm": 0.61, "colour_CIELAB": {"L*": 74, "a*": 9, "b*": 9, "C*": 13}, "sunlight_absorbed_by_an_opaque_piece_percent": 39, "daylight_through_a_10_nm_film_percent": 41, "width_of_hyperbolic_range_eV": 0.0, "absorption_of_a_small_sphere_in_water_um2_per_um3": {"400 to 700 nm": 20, "700 to 1350 nm": 5.5}, "mean_interband_ε2_from_800_to_2500_nm": 36}, "ground_state": {"method": "r²SCAN", "program": "dft", "energy_above_hull_meV_per_atom": 30, "magnetic_order": "none"}, "notes_on_the_results": {"notes": ["The free electrons' plasma energy is 4.84 eV (5.1 across c and 4.2 along c). The plasmon is given for light polarised across c, where the crystal conducts best. That polarisation's ε₁ first rises through zero at 2.39 eV, but with an ε₂ of 8.8 that is too damped to count as a plasmon. The lowest zero that is sharp, or has little loss, is the plasmon at 13.01 eV.", "Up to 8 eV, the mean ε₂ of the transitions between bands has local peaks of 60 at 0.7 eV and 17 at 3.2 eV. For light polarised across c, the ε₂ of the transitions between bands is already over 1 at 0.3 eV, the lowest energy that is looked at, so no onset is given. A clear window, in which it stays under 1 just above the plasmon, is looked for only where the plasmon lies under 5 eV.", "Between 0.5 and 5 eV, a small sphere of it in water absorbs with its most prominent peak at 2.24 eV, where its cross-section for each volume is 25 μm² per μm³ and ε is −2.0 + 8.9i for the polarisation that absorbs most. By 5 eV that cross-section has risen further, to 79. The sphere's plasmon needs ε₁ near −3.5 and a small ε₂.", "From 3.17 eV to 3.25 eV, ε₁ is negative for one polarisation and positive for another. But to count as hyperbolic it has to be larger in size than ε₂ in both, and no such range is 0.05 eV wide. Within that stretch it comes nearest at 3.19 eV, where ε is 0.59 + 15i across c and −0.76 + 20i along c.", "The remaining notes are on the crystal's structure and ground state.", "Another structure of this formula, one built by analogy with a form of Mg₂Ni₃Sn₂, in space group R3m, lies 27 meV per atom below the crystal."]}, "run_times": {"this_property": ["r²SCAN single point with independent-particle optics (7 atoms, 500 k-points, 101 bands, k·p interpolation between the k-points): 84 s on 4 vCPUs (Intel Xeon)."]}}